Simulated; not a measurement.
{"formula": "Ba2MoO5", "space_group": "I4mm", "property": "refractive index and optical absorption", "method": {"name": "r²SCAN by independent particles, moved to HSE06's gap, without excitons, local fields, phonons or spin–orbit coupling", "program": "dft", "known_error": "In our tests on 54 crystals with direct gaps over 1.2 eV, it missed the refractive index measured below the gap by 3% on average, while Abbe numbers were about a quarter too high, and absorption near the edge was often only half the measured."}, "notes": ["The onsets share the error of HSE06's gap. In our tests on 35 oxides of early transition metals to which it gave over 4 eV, HSE06's gap was always wider than the measured one, mostly an edge of absorption, by 1.0 eV on average.", "Coordinates of k are in the reciprocal axes of the conventional cell.", "The remaining notes are on the crystal's structure and ground state.", "In a wide-gap oxide of Ti, V, Nb, Ta, Mo or W, the gap in r²SCAN is typically 0 to 15% below the measured edge of absorption, by our tests."], "caution": "The crystal's structure or ground state is in some doubt; see the notes after the results.", "structure": {"cell": {"a": 6.161, "c": 7.734}, "sites": [["Ba", "4b", 0, 0.5, 0], ["Mo", "2a", 0, 0, 0.254], ["O", "2a", 0, 0, 0.4802], ["O", "8c", 0.2087, 0.2087, 0.1916]], "relaxed_in": "r²SCAN", "starting_structure": "a calculated one from the Alexandria database"}, "values": {"refractive_index_at_long_wavelengths": 1.94, "electronic_permittivity": 3.77, "refractive_index_at_589_nm": 1.99, "refractive_index_at_589_nm_by_polarisation": {"across c": 2.01, "along c": 1.93}, "birefringence_at_long_wavelengths": 0.068, "birefringence_at_589_nm": 0.083, "abbe_number": 29, "onset_of_direct_absorption_at_1_per_μm_eV": 4.66, "onset_above_band_gap_eV": 0.17, "onset_of_direct_absorption_at_10_per_μm_eV": 5.03, "direct_absorption_at_589_nm_per_μm": 0, "efficiency_of_an_ideal_solar_cell_0.5_μm_thick_by_direct_absorption_percent": 0.0}, "ground_state": {"method": "r²SCAN", "program": "dft", "energy_above_hull_meV_per_atom": 96, "magnetic_order": "none"}, "notes_on_the_results": {"notes": ["Every transition is moved up by 1.09 eV, which makes the least direct gap 4.58 eV, as in HSE06. The band gap in HSE06 is 4.49 eV, and without phonons nothing is absorbed between the two.", "The transition across r²SCAN's least direct gap, at the zone-boundary point k = (0, 0, 1), is forbidden or nearly so: its Kane energy 2|p|²/m is under 0.01 eV. The first transition at that point whose mean Kane energy is 1 eV or more lies 1.81 eV higher.", "Some polarisation reaches 1 per μm at 4.65 eV, and at 4.75 eV all of them do, a spread of 0.10 eV. By axis, it is first reached at 4.65 eV across c and 4.75 eV along c.", "Up to 12 eV, the mean ε₂, smoothed, has 6 peaks, of which the lowest in energy and the most prominent are 4.4 at 5.2 eV, 6.7 at 6.5 eV, 4.4 at 8.4 eV and 5.5 at 10.1 eV.", "The remaining notes are on the crystal's structure and ground state.", "The crystal lies 96 meV per atom above another structure of this formula, one built by analogy with a form of Ba₂IrO₅, in space group Pna2_1."]}, "run_times": {"this_property": ["HSE06 single point with band energies (8 atoms, 45 k-points, bands at 4 k-points): 17 s on 16 vCPUs (AMD EPYC).", "r²SCAN single point with independent-particle optics, 2 runs (8 atoms, 5×5×5 k-mesh): 12 s (1 k-point for the optics, 30 empty bands) and 3.7 min (45 empty bands) on 4 vCPUs (AMD EPYC).", "Together these used 20 vCPU-minutes."]}}